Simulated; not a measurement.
{"formula": "TiNb2Ge2", "space_group": "P4/mbm", "property": "optical response and colour of a metal", "method": {"name": "r²SCAN", "program": "dft", "known_error": "In our tests on 21 metals, its reflectance near 633 nm missed the measured one by 4 percentage points in the median, but by 19 to 28 in copper, TiN and AuAl₂, and in an earlier test by 38 in VN."}, "notes": ["The spectrum is that of independent particles, without local fields or spin–orbit coupling. The free electrons' damping isn't calculated, but taken as 0.1 eV. The transitions between bands are smeared by 0.1 eV, and their lifetimes, which would smooth peaks and dips, are left out.", "A reflectance is a flat surface's at normal incidence, and the colour is that of its mirror reflection in daylight. They and ε are means over polarisations. The film is free-standing and has that mean ε, and the sunlight is AM1.5G. The sphere is far smaller than the wavelength, and a value for a range is a mean over photon energy.", "The lowest plasmon is taken as the first energy at which ε₁ rises through zero with an ε₂ under 2, or under 5 if that zero is sharp. The strongest peak of energy loss can lie far higher. Over 8 eV ε₁ often grazes zero, so the plasmon can be many eV wide, and another zero could have counted. Its energy hasn't been tested against measurement."], "values": {"unscreened_plasma_energy_of_free_electrons_eV": 2.29, "least_unscreened_plasma_energy_over_polarisations_eV": 2.15, "polarisation_of_plasmon_and_onset": "along c", "lowest_plasmon_eV": 19.3, "interband_onset_eV": null, "reflectance_percent": {"450 nm": 48, "550 nm": 49, "633 nm": 54, "650 nm": 55}, "permittivity_at_633_nm": {"ε1": -0.33, "ε2": 20}, "interband_ε2": {"0.5 eV": 59, "0.75 eV": 55, "1 eV": 45, "1.25 eV": 35, "1.5 eV": 29, "2 eV": 19, "3 eV": 17, "5 eV": 12}, "plasmonic_quality_−ε1/ε2_at_633_nm": 0.02, "colour_CIELAB": {"L*": 76, "a*": 4, "b*": 2, "C*": 4}, "sunlight_absorbed_by_an_opaque_piece_percent": 44, "daylight_through_a_10_nm_film_percent": 26, "width_of_hyperbolic_range_eV": 0.0, "absorption_of_a_small_sphere_in_water_um2_per_um3": {"400 to 700 nm": 13, "700 to 1350 nm": 4.4}, "mean_interband_ε2_from_800_to_2500_nm": 44}, "structure": {"cell": {"a": 6.776, "c": 3.575}, "sites": [["Ti", "2a", 0, 0, 0], ["Nb", "4h", 0.1694, 0.6694, 0.5], ["Ge", "4g", 0.3671, 0.8671, 0]], "relaxed_in": "r²SCAN", "starting_structure": "a calculated one from the Alexandria database"}, "ground_state": {"method": "r²SCAN", "program": "dft", "energy_above_hull_meV_per_atom": 21, "magnetic_order": "none"}, "notes_on_the_results": {"notes": ["The free electrons' plasma energy is 2.29 eV (2.2 across c and 2.5 along c). The plasmon is given for light polarised along c, where the crystal conducts best. That polarisation's ε₁ first rises through zero at 0.45 eV, but with an ε₂ of 74 that is too damped to count as a plasmon. The lowest zero that is sharp, or has little loss, is the plasmon at 19.30 eV.", "Up to 8 eV, the mean ε₂ of the transitions between bands has a local peak of 14 at 6.3 eV. For light polarised along c, the ε₂ of the transitions between bands is already over 1 at 0.3 eV, the lowest energy that is looked at, so no onset is given. A clear window, in which it stays under 1 just above the plasmon, is looked for only where the plasmon lies under 5 eV.", "At 633 nm, by axis, ε is −2.2 + 21i across c and 3.5 + 17i along c. Depending on the polarisation, it reflects 57% across c and 48% along c, a contrast of 8 points by the unrounded values.", "The absorption of a small sphere of it in water has no strong, clear peak between 0.5 and 5 eV, but rises to 40 μm² per μm³ by 5 eV. The sphere's plasmon needs ε₁ near −3.5 and a small ε₂.", "From 5.17 eV to 5.83 eV, ε₁ is negative for one polarisation and positive for another, and that is the widest of several such stretches. But to count as hyperbolic it has to be larger in size than ε₂ in both, and no such range is 0.05 eV wide. Within that stretch it comes nearest at 5.74 eV, where ε is 1.4 + 9.1i across c and −1.4 + 8.8i along c."]}, "run_times": {"this_property": ["r²SCAN single point with independent-particle optics (10 atoms, 350 k-points, 175-point k-mesh for the optics, 149 bands, k·p interpolation between the k-points): 61 s on 4 vCPUs (AMD EPYC)."]}}